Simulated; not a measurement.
{"formula": "Ca3YZn4", "space_group": "P4/mmm", "property": "plasma frequency and Fermi velocity", "method": {"name": "r²SCAN", "program": "The DFT code and BoltzTraP2 26.3.1", "known_error": "In our tests on 28 metals, its plasma frequencies missed the measured ones by 13% in the median and were mostly too high, most of all in the magnets Fe and FeSn, at 1.7 and 2.6 times the measured."}, "notes": ["BoltzTraP2 interpolated the bands from 1755 irreducible k-points. The sums over the Fermi surface are at 300 K, without spin–orbit coupling. The plasma frequency is Drude's, unscreened. All electrons are taken to have one mean free path λ, which isn't calculated. Correlations that make electrons heavier are left out."], "structure": {"cell": {"a": 3.632, "c": 14.506}, "sites": [["Ca", "1a", 0, 0, 0], ["Ca", "2g", 0, 0, 0.2531], ["Y", "1b", 0, 0, 0.5], ["Zn", "2h", 0.5, 0.5, 0.1247], ["Zn", "2h", 0.5, 0.5, 0.3849]], "relaxed_in": "r²SCAN", "starting_structure": "a calculated one from the Alexandria database"}, "values": {"plasma_frequency_eV": 4.74, "rms_fermi_velocity_1e5_m_per_s": 5.85, "resistivity_times_mean_free_path_1e-16_ohm_m2": 13.4, "lowest_plasma_frequency_eV": 3.72, "highest_plasma_frequency_eV": 5.17, "resistivity_times_mean_free_path_along_best_axis_1e-16_ohm_m2": 11.8, "resistivity_times_mean_free_path_along_worst_axis_1e-16_ohm_m2": 18.3}, "ground_state": {"method": "r²SCAN", "program": "dft", "energy_above_hull_meV_per_atom": 25, "magnetic_order": "none"}, "notes_on_the_results": {"notes": ["The plasma frequency is 5.17 eV in the ab plane and 3.72 along c, with a root mean square of 4.74. On their own k-mesh, these sums have 0.60 states per eV and atom at the Fermi level.", "The resistivity times λ is 11.8 × 10⁻¹⁶ Ω m² in the ab plane and 18.3 along c, with a harmonic mean of 13.4."]}, "run_times": {"this_property": ["r²SCAN single point with band energies, 2 runs (8 atoms, 256 k-points): 19 s (bands at 112 k-points) and 20 s (bands at 56 k-points) on 4 vCPUs (AMD EPYC).", "r²SCAN single point with band energies, 7 runs (8 atoms, 256 k-points): from 9 s (bands at 275 k-points) to 33 s (bands at 1,755 k-points) on 16 vCPUs (AMD EPYC), summing to 1.8 min.", "BoltzTraP2, band interpolation and Boltzmann transport, 5 runs (8 atoms, 8 bands): from 7 s (56 irreducible k-points) to 26 s (1,755 irreducible k-points) on 4 vCPUs (Intel Xeon), summing to 64 s.", "Together these used 36 vCPU-minutes."]}}